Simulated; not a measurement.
{"material": "amorphous Zr₀.₆Tm₀.₄O₁.₈ on 4H-SiC", "family": "amorphous insulators on GaN and silicon carbide", "design": {"channel": "4H-SiC", "host": "Zr", "guest": "Tm", "share": 0.4, "nitrogen": 0}, "what": "band alignment of amorphous Zr₀.₆Tm₀.₄O₁.₈ on 4H-SiC(0001)", "method": "The line-up is the mean of 10 stacks in r²SCAN, and the insulator's edges are the median of 6 vibrating cells in dielectric-dependent PBE0. All were quenched with the learned potential PET-MAD. The channel's edges are HSE06's, with spin–orbit coupling. The code is our DFT code, but for the channel's lattice and spin–orbit shift and the permittivity, which are VASP's. The interfaces are abrupt, with no interlayer. A stack has a gap if r²SCAN gives it over 0.3 eV at its one k-point. The others are averaged in, and the barriers are unsound if they are the majority. The optical permittivity is from r²SCAN in VASP.", "check_against_measurements": {"summary": "Barriers for holes were compared with 18 photoemission values from three groups, mostly of simple oxides on GaN. A change of insulator within one group's values was 0.63 eV off, against 1.03 eV for predicting no change, but among the metal oxides alone it was hardly better than predicting no change. Barriers for electrons failed the same check (1.6 eV off, no better than no change), and oxynitrides, the interface's own dipole and the other properties are unchecked.", "properties": {"barrier for holes": {"bar": "missed, with an error in a change of 0.63 eV, where 0.5 was allowed and predicting no change gives 1.03", "least_change_taken_as_resolved": "0.65 eV"}}, "failed": {"barrier for electrons": "an error in a change of 1.63 eV, against a bar of 0.50 and 1.60 for predicting no change"}}, "known_limit": "Against 12 measured cases on GaN and SiC, ten of this method's conduction edges were within about 0.8 eV, as often high as low. MgO's was about 3 eV too low, and that of an oxide of Al and Ti 1.5 eV too high. So a change in the barrier for electrons between insulators was no better than predicting none. Where our DFT code holds a lanthanide's 4f shell in the core, it uses pslibrary's PAW files with an added f projector. That projector was set by agreement with VASP, so a repeat in VASP isn't wholly independent.", "caveats": ["The learned potential treated Tm as Lu. DFT has Tm with its 4f shell in the core, so the edges leave out any 4f levels.", "By our own rule, a cell is partly crystallised if its cations' strongest Bragg peak is over half a perfect crystal's. Glassy ones have 0.15 to 0.4 of it, and some lie between.", "The hybrid's gaps of these glasses can miss those of real films by about 2 eV either way. Silica's is 9.9 eV against a measured 8.9 (Afanas'ev and Stesmans, 2000), and MgO's barriers on GaN are 2.3 eV for holes and 0.1 for electrons, against a measured 1.2 and 2.8 (Supardan and colleagues, 2019)."], "percent_of_stacks_with_a_gap": 100.0, "channel_gap_ev": 3.137, "values": {"electron_barrier_ev": 0.403, "hole_barrier_ev": 2.397, "insulator_gap_ev": 5.937, "density_g_cm3": 6.57, "optical_permittivity": 4.123}, "standard_errors_of_sampling": {"electron_barrier_ev": 0.095, "hole_barrier_ev": 0.097, "insulator_gap_ev": 0.034, "density_g_cm3": 0.059, "optical_permittivity": 0.012}, "partly_crystallised_but_counted_with_the_rest": {"stacks": "4 of 10", "cells_of_the_glass": "0 of 6"}, "definitions": "The barrier for holes is the channel's valence edge less the insulator's, and that for electrons is the insulator's conduction edge less the channel's. By our own rule, the glass's valence edge passes over one filled level for every 20 anions, which in oxides usually puts it 0.2 to 0.7 eV under the highest, and with nitrogen can put it further. Its conduction edge passes over up to as many empty levels that are spread over fewer than ten atoms.", "run_times": ["r²SCAN and HSE06 on the channel's crystal in our DFT code (8 atoms): 8 s on 16 vCPUs (Intel Xeon).", "melt, quench and vibrations of the glass with PET-MAD, 6 runs (98 atoms): 2,028 to 2,115 s each on 4 vCPUs (AMD EPYC).", "r²SCAN relaxation of the glass in our DFT code, 6 runs (98 atoms): 185 to 569 s each on 16 vCPUs (AMD EPYC, Intel Xeon).", "levels of the glass in our DFT code, once with HSE06 and twice with dielectric-dependent PBE0, 6 runs (98 atoms): 231 to 616 s each on 16 vCPUs (AMD EPYC, Intel Xeon).", "melt and quench of the insulator on the channel with PET-MAD, 10 runs (278 atoms): 1,113 to 1,383 s each on 16 vCPUs (AMD EPYC, Intel Xeon).", "r²SCAN relaxation of the stack in our DFT code, 10 runs (374 atoms): 397 to 728 s each on 16 vCPUs (Intel Xeon)."]}